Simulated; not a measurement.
{"formula": "TaPNCl7", "space_group": "P2_1/c", "property": "vacancy", "of": {"defect": "Ta vacancy", "charge": 0}, "method": {"name": "r²SCAN+rVV10 supercell, relaxed in a fixed cell", "program": "dft", "known_error": "In 25 pure metals the vacancy's energy was 0.3 eV from the measured one on average and up to 1.1 eV off, and five vacancies other than O's in compounds with a gap were 0.2 to 1.1 eV too low; no alloy or metallic compound was checked, and of magnetic compounds only two oxides, whose O vacancies were 0.3 and 0.9 eV too high."}, "notes": ["It is in a supercell of 80 atoms that repeats every 12.7 Å.", "In the compound the chemical potential of Ta is at most its element's, and wherever it is lower, the vacancy costs less by as much.", "Only the neutral defect was calculated, though in a crystal with a gap a charged one may cost less.", "The values leave out spin–orbit coupling.", "The remaining notes are on the crystal's structure and ground state.", "In a crystal of molecules, the gap in r²SCAN+rVV10 was typically 35 to 45% narrower than by G₀W₀ in our tests."], "caution": "Some of these results are doubtful; see the notes after them.", "values": {"formation_energy_with_its_atom_put_in_its_element_eV": 10.28, "the_same_with_no_atom_moved_eV": 15.12, "element_as": "bcc Ta (space group Im-3m)", "change_of_net_moment_muB": 1.0}, "structure": {"cell": {"a": 6.381, "b": 11.02, "c": 14.763, "beta": 103.84}, "sites": [["Ta", "4e", 0.0136, 0.0853, 0.1217], ["P", "4e", 0.374, 0.0727, 0.3231], ["N", "4e", 0.2262, 0.1161, 0.2297], ["Cl", "4e", 0.0705, 0.1071, 0.83], ["Cl", "4e", 0.0771, 0.2568, 0.0386], ["Cl", "4e", 0.2095, 0.0003, 0.4085], ["Cl", "4e", 0.2593, 0.5207, 0.5405], ["Cl", "4e", 0.2849, 0.6742, 0.3439], ["Cl", "4e", 0.4186, 0.0544, 0.6928], ["Cl", "4e", 0.4503, 0.705, 0.1066]], "relaxed_in": "r²SCAN+rVV10", "starting_structure": "a calculated one from the Materials Project"}, "ground_state": {"method": "r²SCAN+rVV10", "program": "dft", "energy_above_hull_meV_per_atom": 43, "magnetic_order": "none"}, "notes_on_the_results": {"notes": ["Relaxing moves the nearest atom, N, by 0.11 Å outwards. That counts only the distance from the site, and the whole move is up to 0.62 Å. The distances that shorten by 0.4 Å or more, to under 3.6 Å, are 1 Cl–N from 3.10 to 1.66 Å, 1 Cl–Cl from 3.33 to 1.99 Å, 1 Cl–P from 3.74 to 2.74 Å, 1 Cl–Cl from 3.30 to 2.81 Å, 1 Cl–Cl from 4.21 to 3.41 Å, 1 Cl–Cl from 4.65 to 3.44 Å and 1 more, which may include new bonds. Further out, 3 Cl move by 0.7 to 1.2 Å.", "The crystal's gap in r²SCAN+rVV10 is 3.53 eV, and the vacancy leaves 4.0 electrons in it, about 0.3 eV above the valence band, and 1.0 empty states in it, about 1.3 eV above the valence band, and 2.0 empty states in it, about 3.2 eV above the valence band. Further filled levels lie up to about 0.3 eV above the valence band.", "Many real oxides, nitrides and halides trap a hole on one or two anions beside a cation's vacancy, and a functional without exact exchange tends to spread it. So such a vacancy's empty levels may lie much deeper in the gap, and nothing here shows that it is a shallow acceptor.", "A learned potential (PET-OMat) gave DFT its first guess, and found no other low minimum by pushing the atoms around this vacancy. From the undistorted crystal, DFT reached the same energy. Ten further starting structures for DFT had a new bond or two between the vacancy's anions, or one anion moved into the empty site. Those gave no clearly lower form. Also relaxed: the same site from a starting structure with bonded anions, 0.15 eV higher (its largest move is Cl's 1.63 Å, its shortest new contact is Cl–N at 1.68 Å and its highest filled level lies about 0.4 eV above the valence band); the same site from a starting structure with bonded anions, 0.24 eV higher (its largest move is Cl's 2.06 Å, its shortest new contact is Cl–N at 1.65 Å and its highest filled level lies about 0.5 eV above the valence band); the same site from a starting structure with an anion in the empty site, 0.65 eV higher (its largest move is Cl's 1.57 Å and its shortest new contact is Cl–N at 1.71 Å); the same site from a starting structure with an anion in the empty site, 0.76 eV higher; the same site from a starting structure with an anion in the empty site, 0.85 eV higher; the same site from a starting structure with an anion in the empty site, 1.10 eV higher; the same site from a starting structure with bonded anions, 1.34 eV higher."]}, "run_times": {"this_property": ["The learned potential PET-OMat, relaxations of a supercell with a vacancy (79 atoms, 1 defect position): 2.1 min on 16 vCPUs (AMD EPYC).", "r²SCAN+rVV10 relaxation in a fixed cell, 25 runs (3 k-points): from 33 s (79 atoms, 10 steps) to 3.6 min (79 atoms, spin-polarised, 14 steps) on 16 vCPUs, summing to 39 min.", "r²SCAN+rVV10 single point, 27 runs: from 17 s (40 atoms, 16 k-points) to 94 s (79 atoms, 8 k-points, spin-polarised) on 16 vCPUs, summing to 22 min.", "r²SCAN+rVV10 single point (40 atoms, 6 k-points): 46 s on 4 vCPUs (Intel Xeon).", "Together these used 17 vCPU-hours.", "Its runs, timed or not, include those on the perfect crystal, but not any shared ones behind its element's energy."]}}